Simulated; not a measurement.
{"formula": "MgMn2(PO4)2F2", "space_group": "P1", "property": "orbital make-up of the electronic states", "method": {"name": "r²SCAN+U (U = 1.7 eV on Mn), with Löwdin's projections of the states", "program": "our DFT code", "known_error": "In our tests on eleven compounds of Cr to Ni, VASP's U, which acts on other orbitals than our DFT code's, gave the d states 1 to 9 points more of the valence edge, in one made the lowest empty state another band's, and moved the d states' centre up by up to 0.4 eV and the anion's p down by up to 0.6 in the five where those were compared, while another choice of orbitals often changes a share by 10 to 60% of itself."}, "notes": ["Our DFT code projects the states on free atoms' orbitals, made orthogonal by Löwdin's method, and our own script averages over energy, so counts and shares are approximate.", "A shell's centre is the mean energy of the middle 80% of its filled states, over all its element's atoms, and its marks are the means around their 10% and 90% points. Its count includes its share of the bonds, so a formally empty shell has one too.", "What a shell has below the lowest energy that is counted, as in the 2s bands of N, O and F, is left out, so its count can be short.", "Energies are from the valence-band top, and states are counted down to −12 eV. A shell may have gaps between its marks, so its centre is a mean and needn't be a level. Weight in a distant band can pull a mark far out, and the centre too.", "The U lowers the filled states of the shell that it acts on and raises the empty ones, so these figures depend on its size.", "The shares of the highest filled and the lowest empty state are means over any states that are degenerate with them. Those within 0.3 eV can differ, since a flatter band nearby can outweigh that state.", "The rest of the states lies in shells that aren't named, such as most elements' outer s, or in no orbital, as between the atoms. Most metals' empty p shells aren't projected on, so their neighbours' counts and shares take in part of that weight.", "The remaining notes are on the crystal's structure and ground state.", "In our tests on oxides, the gap in r²SCAN with a U missed measured ones by 0.5 eV on average, and was about as often too wide as too narrow.", "r²SCAN+U can choose the wrong magnetic order, or give one to a crystal that really has none."], "caution": "The crystal's structure or ground state is in some doubt; see the notes after the results.", "structure": {"cell": {"a": 5.129, "b": 5.35, "c": 7.379, "alpha": 107.37, "beta": 108.01, "gamma": 98.68}, "sites": [["Mg", "1a", 0, 0, 0], ["Mn", "1a", 0.4582, 0.7476, 0.176], ["Mn", "1a", 0.9547, 0.2608, 0.6555], ["P", "1a", 0.366, 0.3091, 0.406], ["P", "1a", 0.5506, 0.2154, 0.9289], ["O", "1a", 0.2215, 0.1121, 0.8232], ["O", "1a", 0.2341, 0.3904, 0.5662], ["O", "1a", 0.2588, 0.4124, 0.2312], ["O", "1a", 0.2628, 0.9926, 0.288], ["O", "1a", 0.6379, 0.5255, 0.0303], ["O", "1a", 0.6505, 0.0648, 0.0733], ["O", "1a", 0.6899, 0.4105, 0.5136], ["O", "1a", 0.71, 0.1318, 0.7821], ["F", "1a", 0.12, 0.6569, 0.927], ["F", "1a", 0.7788, 0.887, 0.4146]], "relaxed_in": "r²SCAN+U (U = 1.7 eV on Mn)", "starting_structure": "a calculated one from the Materials Project"}, "values": {"filled_shells": {"Mn 3d": {"electrons_per_atom": 4.8, "centre_eV": -3.65, "lower_mark_eV": -6.4, "upper_mark_eV": -1.0}, "P 3p": {"electrons_per_atom": 1.0, "centre_eV": -5.82, "lower_mark_eV": -7.1, "upper_mark_eV": -3.0}, "O 2p": {"electrons_per_atom": 5.1, "centre_eV": -3.6, "lower_mark_eV": -7.1, "upper_mark_eV": -1.2}, "F 2p": {"electrons_per_atom": 5.7, "centre_eV": -4.28, "lower_mark_eV": -6.0, "upper_mark_eV": -2.3}}, "shares_within_0.3_eV_of_the_valence_band_top_percent": {"O 2p": 44, "Mn 3d": 41, "F 2p": 10, "P 3p": 1, "the rest": 4}, "shares_within_0.3_eV_of_the_conduction_band_bottom_percent": {"Mn 3d": 58, "O 2p": 25, "F 2p": 9, "P 3p": 1, "the rest": 7}, "shares_of_the_highest_filled_state_percent": {"O 2p": 42, "Mn 3d": 42, "F 2p": 12, "the rest": 4}, "shares_of_the_lowest_empty_state_percent": {"Mn 3d": 57, "O 2p": 30, "P 3p": 3, "F 2p": 1, "the rest": 9}, "other_spins_edge_below_the_valence_band_top_eV": 0.68, "other_spins_edge_above_the_conduction_band_bottom_eV": 2.04, "top_and_bottom_have_opposite_spins": false}, "ground_state": {"method": "r²SCAN+U", "program": "our DFT code", "energy_above_hull_meV_per_atom": 74, "magnetic_order": "ferromagnetic"}, "notes_on_the_results": {"notes": ["The remaining notes are on the crystal's structure and ground state.", "Another structure of this formula, one from the Materials Project in space group P-1, lies 18 meV per atom below the crystal.", "The electrons with a U may settle in several states, and this is the lowest that a search found in this cell."]}, "run_times": {"this_property": ["Our DFT code, r²SCAN+U single point with density of states (15 atoms, 120 k-points, 1,296-point k-mesh for the density of states, spin-polarised): 2.7 min on 16 vCPUs (AMD EPYC)."]}}